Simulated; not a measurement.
{"formula": "MnFe3Al4", "space_group": "P4/mmm", "property": "shifts of the vibrations at Γ with pressure", "method": {"name": "harmonic modes at Γ, from force constants by displacements in r²SCAN, in cells with 2% less and more volume, with the shape and atoms relaxed, in the same magnetic order", "program": "The DFT code, with our own scripts for the modes and their slopes", "known_error": "In our only test on a metal, Sb, the slope was nearly twice the measured one, while in 14 insulators without moments, half of 62 measured slopes, all under 10 cm⁻¹ per GPa, were met within 0.4."}, "notes": ["Those differ slightly, which adds to the error of any difference between the runs, and can by itself fail a check.", "A Grüneisen parameter is −d ln ν/d ln V, and a slope is that times the frequency over the bulk modulus, both at zero pressure and 0 K.", "In our tests, two codes' Grüneisen parameters differed by up to 0.15 for lines above 170 cm⁻¹, and mostly by up to 0.4 for those from 90 to 150, and none under 90 was compared. For a line near 90 cm⁻¹ that pressure softens fast, they were −5.9 and −4.4.", "In our tests on 20 non-magnetic metals in r²SCAN, 1.5 times the k-points along each axis changed the highest line's Grüneisen parameter by 3% or less in 18, and by 10 and 14% in the other two.", "The k-points can move a metal's low modes far: in our tests a denser mesh raised one by half in one metal, and made a large imaginary one real in another.", "The remaining notes are on the crystal's structure and ground state.", "r²SCAN puts the magnetic metals Cr, Fe and Co too low in energy beside many of their compounds, so one that has been made can seem unstable, most of all where that element is among its competing phases.", "r²SCAN can give a metal moments that are too large, or that the real one lacks, and can choose the wrong order."], "caution": "Some of these results are doubtful; see the notes after them.", "values": {"highest_mode_slope_cm-1_per_GPa": 4.6, "highest_mode_gruneisen_parameter": 1.7, "least_gruneisen_parameter_of_modes_from_50_cm-1": 1.3, "modes": [{"frequency_cm-1": 95, "symmetry": "Eu", "allowed_in": "infrared", "gruneisen_parameter": 1.6, "slope_cm-1_per_GPa": 1.2, "kinetic_energy_and_motion": "Fe 39%, Mn 32%, Al 29%"}, {"frequency_cm-1": 97, "symmetry": "Eg", "allowed_in": "Raman", "gruneisen_parameter": 1.6, "slope_cm-1_per_GPa": 1.2, "kinetic_energy_and_motion": "Fe 74%, Al 26%"}, {"frequency_cm-1": 133, "symmetry": "A2u", "allowed_in": "infrared", "gruneisen_parameter": 1.3, "slope_cm-1_per_GPa": 1.4, "kinetic_energy_and_motion": "Mn 42%, Fe 32%, Al 26%"}, {"frequency_cm-1": 135, "symmetry": "A1g", "allowed_in": "Raman", "gruneisen_parameter": 1.5, "slope_cm-1_per_GPa": 1.5, "kinetic_energy_and_motion": "Fe 68%, Al 32%"}, {"frequency_cm-1": 155, "symmetry": "Eu", "allowed_in": "infrared", "gruneisen_parameter": 1.6, "slope_cm-1_per_GPa": 1.9, "kinetic_energy_and_motion": "Fe 76%, Mn 23%"}, {"frequency_cm-1": 213, "symmetry": "Eg", "allowed_in": "Raman", "gruneisen_parameter": 1.6, "slope_cm-1_per_GPa": 2.6, "kinetic_energy_and_motion": "Al 98%"}, {"frequency_cm-1": 221, "symmetry": "A2u", "allowed_in": "infrared", "gruneisen_parameter": 1.54, "slope_cm-1_per_GPa": 2.6, "kinetic_energy_and_motion": "Fe 74%, Mn 25%"}, {"frequency_cm-1": 240, "symmetry": "Eg", "allowed_in": "Raman", "gruneisen_parameter": 1.54, "slope_cm-1_per_GPa": 2.9, "kinetic_energy_and_motion": "Al 76%, Fe 24%"}, {"frequency_cm-1": 241, "symmetry": "Eu", "allowed_in": "infrared", "gruneisen_parameter": 1.6, "slope_cm-1_per_GPa": 3.0, "kinetic_energy_and_motion": "Al 71%, Fe 24%"}, {"frequency_cm-1": 262, "symmetry": "Eu", "allowed_in": "infrared", "gruneisen_parameter": 1.5, "slope_cm-1_per_GPa": 3.0, "kinetic_energy_and_motion": "Al 67%, Mn 23%"}, {"frequency_cm-1": 272, "symmetry": "A1g", "allowed_in": "Raman", "gruneisen_parameter": 1.95, "slope_cm-1_per_GPa": 4.1, "kinetic_energy_and_motion": "Al 99%"}, {"frequency_cm-1": 320, "symmetry": "A2u", "allowed_in": "infrared", "gruneisen_parameter": 1.99, "slope_cm-1_per_GPa": 4.9, "kinetic_energy_and_motion": "Al 72%, Mn 15%"}, {"frequency_cm-1": 325, "symmetry": "A1g", "allowed_in": "Raman", "gruneisen_parameter": 1.65, "slope_cm-1_per_GPa": 4.1, "kinetic_energy_and_motion": "Al 69%, Fe 31%"}, {"frequency_cm-1": 348, "symmetry": "A2u", "allowed_in": "infrared", "gruneisen_parameter": 1.7, "slope_cm-1_per_GPa": 4.6, "kinetic_energy_and_motion": "Al 67%, Fe 30%"}], "bulk_modulus_GPa": 129, "percent_change_of_axes_for_1_percent_of_volume": {"a": 0.31, "c": 0.38}}, "structure": {"cell": {"a": 2.65, "c": 14.861}, "sites": [["Mn", "1a", 0, 0, 0], ["Fe", "1b", 0, 0, 0.5], ["Fe", "2g", 0, 0, 0.2514], ["Al", "2h", 0.5, 0.5, 0.1265], ["Al", "2h", 0.5, 0.5, 0.3753]], "relaxed_in": "r²SCAN", "starting_structure": "a calculated one from the Alexandria database"}, "ground_state": {"method": "r²SCAN", "program": "dft", "energy_above_hull_meV_per_atom": 13, "magnetic_order": "ferrimagnetic"}, "notes_on_the_results": {"notes": ["If it's really a metal, free electrons largely hide the infrared lines.", "A separate calculation of its harmonic spectrum, by frozen waves, found no imaginary mode at its own wavevectors.", "The remaining notes are on the crystal's structure and ground state.", "The crystal's relaxation moved far from the starting structure."]}, "run_times": {"this_property": ["r²SCAN relaxation in a fixed cell, 2 runs (8 atoms, 900 k-points, spin-polarised, 3 steps): 41 to 51 s each on 16 vCPUs (AMD EPYC).", "r²SCAN relaxation in a fixed cell, 5 runs (8 atoms, 900 k-points, spin-polarised): from 13 s (1 step) to 23 s (3 steps) on 16 vCPUs (AMD EPYC), summing to 82 s.", "r²SCAN finite-difference Γ-point phonons with their ground state, 3 runs (8 atoms, 900 k-points, spin-polarised): 3.6 to 4.7 min each on 16 vCPUs (AMD EPYC), summing to 13 min.", "Together these used 4.2 vCPU-hours."]}}